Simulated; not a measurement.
{"formula": "RbFe2I8", "space_group": "C2/m", "property": "magnetic ordering temperature, exchange couplings and magnons", "method": {"name": "r²SCAN+U+rVV10 (U = 2.5 eV on Fe) fit to collinear orders' energies, with a classical Monte Carlo", "program": "The DFT code and UppASD 6.0.2", "known_error": "On oxides and fluorides with a U it was mostly too low, and came within a quarter of the measured ordering temperature for 7 of 9 in our first test but only 1 of 11 in a second, where it gave 0.1 to 2 times the measured one, and it was far too high for a ferromagnetic iodide."}, "notes": ["The couplings are from the energies of collinear orders, with the relaxed crystal held. 19 runs were made, in cells of up to 22 atoms. The k-meshes have 20 to 40 points.", "The Curie–Weiss temperature is much rougher than an ordering temperature, and can have the wrong sign where couplings compete.", "With the same couplings, quantum spins S would have mean-field and Curie–Weiss temperatures (S + 1)/S times as large as these classical ones.", "With a U the couplings and magnons may still be too strong. Classical spins order too low, which can hide that in the temperature.", "The values leave out spin–orbit coupling.", "The remaining notes are on the crystal's structure and ground state.", "In our tests on five chlorides and bromides, the gap in r²SCAN with a U was up to 1.5 eV too narrow.", "With spin–orbit coupling a gap in r²SCAN+U+rVV10 is usually too narrow, so it needn't be nearer the real one than the gap without.", "r²SCAN+U+rVV10 can choose the wrong magnetic order, or give one to a crystal that really has none."], "caution": "Some of these results are doubtful; see the notes after them.", "structure": {"cell": {"a": 13.333, "b": 11.973, "c": 6.611, "beta": 101.23}, "sites": [["Rb", "2a", 0, 0, 0], ["Fe", "4i", 0.2385, 0, 0.6253], ["I", "4i", 0.2663, 0, 0.2561], ["I", "4i", 0.4347, 0, 0.7742], ["I", "8j", 0.1485, 0.1764, 0.7059]], "relaxed_in": "r²SCAN+U+rVV10 (U = 2.5 eV on Fe)", "starting_structure": "a calculated one from the Alexandria database"}, "values": {"neel_temperature_K": null}, "ground_state": {"method": "r²SCAN+U+rVV10", "program": "dft", "energy_above_hull_meV_per_atom": 150, "magnetic_order": "antiferromagnetic"}, "notes_on_the_results": {"notes": ["The fit is too poor for any of the figures below to be given as a value. Such a misfit comes from couplings of more than two spins, from orbitals that are filled differently in different orders, or from longer couplings than could be fitted.", "They are fitted to E = −Σ J e·e over pairs of unit vectors, so a positive J favours parallel spins. There are 7 couplings, out to 8.8 Å, which take in those of longer bonds. Of the couplings, 5 are too small to tell from none, and taken as none. The fit misses the energies by 11 meV per spin, where those energies span 140 meV per spin. The spins are Fe 4.5 μB, by the orders' net moments.", "The chief couplings in meV, each with the first atom's number of such neighbours and how their spins lie: Fe–Fe −7.8 (2 at 6.23 Å, opposed), +122.2 (1 at 7.73 Å, parallel).", "All of one atom's couplings add up to: Fe +138 meV. In such a sum each counts as positive where it favours this order. In the model, parallel spins lie 16 meV per spin above this order, with the structure held.", "In the model this order is stable against every small turn, so no spiral, canting or other order lies lower.", "In a classical Monte Carlo (UppASD) it orders at 51 K, against 533 K in mean field. In one direction its order has next to no stiffness, since its layers or chains are hardly coupled or since couplings cancel, and a lone layer or chain of such spins never quite orders. So the Monte Carlo's figure is only an estimate: the temperature at which the order spreads across the finite sample that was simulated, or across one of its layers. Whether and where the real crystal orders would depend on its anisotropy and on quantum fluctuations, which are left out. The Curie–Weiss temperature is +413 K for these classical spins.", "Magnons, by UppASD's linear spin-wave theory without anisotropy: their band is 116 meV wide, and long waves travel at 8.3 km/s in the fastest direction. The long waves' speed in the slowest direction couldn't be settled.", "The remaining notes are on the crystal's structure and ground state.", "The crystal's relaxation moved far from the starting structure.", "The ground state's band edges weren't searched for again with spin–orbit coupling, so its gap with that may be too wide."]}, "run_times": {"this_property": ["r²SCAN+U+rVV10 single point, 19 runs (spin-polarised): from 11 s (11 atoms, 40 k-points) to 95 s (22 atoms, 20 k-points) on 16 vCPUs, summing to 10 min.", "UppASD, classical Heisenberg Monte Carlo temperature scan with the model's ground state and spin waves (4 spins and 6 couplings per cell, supercells of some thousands of spins): 25 s on 16 vCPUs (Intel Xeon).", "Together these used 2.8 vCPU-hours."]}}